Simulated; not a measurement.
{"formula": "NbMo8", "space_group": "I4/mmm", "property": "Bader charges", "method": {"name": "r²SCAN, with Bader's analysis of the density", "program": "our DFT code", "known_error": "In our tests on over 100 crystals, our DFT code's and VASP's mean charges of an element differed by 0.01 e in the median, and by about 0.3 e at most, in perchlorates, where our DFT code's match a calculation with all the electrons."}, "notes": ["Sites are numbered by element in the order of the structure's list, and are given only where an element's atoms differ by 0.05 e or more.", "A Bader charge is not an oxidation state: in a salt it's usually smaller, and in an alloy it also counts how the atoms share the space.", "Our own script averages the atoms' charges, and gives any maximum of the density on a bond between two like atoms of a non-metal or metalloid to those atoms.", "Electrons between the atoms, as in an electride, count as an atom's unless the density has a maximum there."], "values": {"mean_charges_e": {"Nb": 0.65, "Mo": -0.08}, "charges_of_unlike_sites_e": {"Mo1": -0.13, "Mo2": -0.03}, "mean_basin_volumes_Å3": {"Nb": 14.4, "Mo": 16.1}}, "structure": {"cell": {"a": 9.503, "c": 3.167}, "sites": [["Nb", "2a", 0, 0, 0], ["Mo", "8h", 0.331, 0.331, 0], ["Mo", "8i", 0.3346, 0, 0]], "relaxed_in": "r²SCAN", "starting_structure": "a calculated one from the Open Quantum Materials Database"}, "ground_state": {"method": "r²SCAN", "program": "our DFT code", "energy_above_hull_meV_per_atom": 2, "magnetic_order": "none"}, "run_times": {"this_property": ["Our DFT code, r²SCAN single point with Bader charges (9 atoms, 648 k-points): 31 s on 4 vCPUs (AMD EPYC)."]}}